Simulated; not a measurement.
{"formula": "Ba3AlAs3", "space_group": "Pnma", "property": "effective masses", "method": {"name": "r²SCAN+rVV10 without spin–orbit coupling or phonons, as the bare bands' conductivity masses, averaged over each edge's carriers at 300 K", "program": "The DFT code and BoltzTraP2 26.3.1", "known_error": "In our tests against HSE06 with spin–orbit coupling, r²SCAN's mean masses were 8% off for the electrons of 12 semiconductors and 13% off for the holes of nine, which were mostly too light."}, "notes": ["A carrier's mass is the harmonic mean over directions.", "The distance to the next band is the least at one k-point, among the states within 0.1 eV of the edge."], "caution": "The crystal's structure or ground state is in some doubt; see the notes after the results.", "structure": {"cell": {"a": 13.871, "b": 4.534, "c": 14.203}, "sites": [["Ba", "4c", 0.0851, 0.25, 0.1058], ["Ba", "4c", 0.2768, 0.25, 0.3009], ["Ba", "4c", 0.3686, 0.25, 0.9969], ["Al", "4c", 0.0591, 0.25, 0.7061], ["As", "4c", 0.032, 0.25, 0.342], ["As", "4c", 0.0829, 0.25, 0.8792], ["As", "4c", 0.224, 0.25, 0.6292]], "relaxed_in": "r²SCAN+rVV10", "starting_structure": "a guess, made by putting other elements into another crystal's structure, and relaxing or resizing it with learned potentials"}, "values": {"electron_mass_mₑ": 0.39, "electron_masses_by_direction_mₑ": {"along b": 0.19, "along a": 0.75, "along c": 0.94}, "electron_density_of_states_mass_mₑ": 0.5, "effective_density_of_conduction_states_at_300_K_per_cm3": 9e+18, "conduction_bottom_at": "Γ", "distance_to_the_next_conduction_band_eV": 0.19, "hole_mass_mₑ": 1.1, "hole_masses_by_direction_mₑ": {"along b": 0.53, "along c": 1.8, "along a": 6.5}, "hole_density_of_states_mass_mₑ": 2.6, "effective_density_of_valence_states_at_300_K_per_cm3": 1e+20, "valence_top_at": "Γ", "distance_to_the_next_valence_band_eV": 0.0}, "ground_state": {"method": "r²SCAN+rVV10", "program": "dft", "energy_above_hull_meV_per_atom": 35, "magnetic_order": "none"}, "notes_on_the_results": {"notes": ["The remaining notes are on the crystal's structure and ground state.", "The crystal lies 35 meV per atom above another structure of this formula, a measured one (COD 1540502) in space group Cmce.", "At its size, the gap in r²SCAN+rVV10 is typically 20 to 40% too narrow, by our tests, and can be under half the real one."]}, "run_times": {"this_property": ["r²SCAN+rVV10 single point with band energies, 6 runs (28 atoms, 32 k-points): from 19 s (bands at 20 k-points) to 3.8 min (bands at 320 k-points) on 16 vCPUs (Intel Xeon), summing to 12 min.", "BoltzTraP2, band interpolation and Boltzmann transport (28 atoms, 13 bands, 600 irreducible k-points): 16 s on 4 vCPUs (AMD EPYC).", "Together these used 3.2 vCPU-hours."]}}